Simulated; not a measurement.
{"formula": "BaPd2Se4", "space_group": "P2_1/m", "property": "spin–orbit splittings at the band edges", "method": {"name": "r²SCAN with spin–orbit coupling", "program": "dft", "known_error": "In our tests on 11 semiconductors with no atom heavier than tellurium, r²SCAN's split-off energies were typically 5% under the measured ones (in Carrier and Wei, arXiv:cond-mat/0403409), while its gaps are usually too narrow, and its spin splittings have had only one test against measurement (Sakano et al., arXiv:1205.3005)."}, "notes": ["The bands, and so the gap, were made self-consistent with spin–orbit coupling, with no atom moved.", "The crystal has an inversion, which with time reversal keeps every level twofold, so no band's spins are split.", "Coordinates of k are in the reciprocal axes of the conventional cell."], "caution": "The crystal's structure or ground state is in some doubt; see the notes after the results.", "values": {"r²SCAN_gap_without_the_coupling_eV": 0.69, "r²SCAN_gap_with_the_coupling_eV": 0.66, "valence_top_at": "zone-boundary point k = (0.5, 0, 0)", "conduction_bottom_at": "zone-boundary point k = (0.5, 0, −0.5)", "valence_spin_splitting_meV": 0, "valence_spin_splitting_coefficient_α_eV_Å": 0, "conduction_spin_splitting_meV": 0, "conduction_spin_splitting_coefficient_α_eV_Å": 0}, "structure": {"cell": {"a": 6.961, "b": 7.073, "c": 7.579, "beta": 110.27}, "sites": [["Ba", "2e", 0.2805, 0.25, 0.4882], ["Pd", "2a", 0, 0, 0], ["Pd", "2e", 0.5192, 0.25, 0.0143], ["Se", "2e", 0.0443, 0.25, 0.7938], ["Se", "2e", 0.7863, 0.25, 0.4849], ["Se", "4f", 0.3724, 0.0018, 0.1533]], "relaxed_in": "r²SCAN+rVV10", "starting_structure": "a calculated one, made by putting other elements into a structure from the Materials Project or the Crystallography Open Database and relaxing it with the learned potential PET-OMat"}, "ground_state": {"method": "r²SCAN+rVV10", "program": "dft", "energy_above_hull_meV_per_atom": 0, "magnetic_order": "none"}, "notes_on_the_results": {"notes": ["Without the coupling, neither edge is a threefold level that lies clear of the other bands, so no split-off energy is given.", "The remaining notes are on the crystal's structure and ground state.", "At its size, the gap in r²SCAN+rVV10 is typically 20 to 40% too narrow, by our tests, and can be under half the real one."]}, "run_times": {"this_property": ["r²SCAN single point (14 atoms, 30 k-points): 16 s on 4 vCPUs (AMD EPYC).", "r²SCAN single point (14 atoms, 120 k-points): 14 s on 16 vCPUs (AMD EPYC).", "r²SCAN single point with band energies, 2 runs (14 atoms, 72 k-points): 12 s (bands at 22 k-points) and 22 s (bands at 128 k-points) on 16 vCPUs (AMD EPYC).", "r²SCAN+SOC single point with band energies (14 atoms, 40 k-points, with a search for the band edges over many further k-points): 33 s on 16 vCPUs (AMD EPYC).", "Together these used 23 vCPU-minutes."]}}